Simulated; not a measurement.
{"material": "amorphous SiO₂/largely crystalline HfO₂ with an oxide layer of 75% Ti and 25% Te", "family": "dipole layers between amorphous silica and largely crystalline hafnia", "design": {"dopant": "Ti", "codopant": "Te", "share": 25}, "added_cations_1e14_per_cm2": {"Te": 1.81, "Ti": 5.44}, "method": "Learned potentials made this structure. NEP89 quenched the two films, and PET-MAD relaxed them, and then, with every mass set to 25 u, melted the middle of the stack at 5000 K, held it at 3200 K for 4.5 ps, cooled it to 1400 K in 9 ps and then to 100 K, and relaxed it. r²SCAN at 500 eV (PAW, Γ point, dipole correction) then relaxed it for up to 12 steps, towards 0.12 eV/Å. Atoms tagged 0 stayed where the potentials put them, and those tagged 2 moved as one body. The undoped stacks' and crystalline oxides' values were calculated beforehand in the DFT code, with the same PAW files. A threshold shift is the vacuum step of a blank, which is the same stack with a layer of HfO₂, less this stack's.", "check_against_measurements": "This method missed its check: for six elements, differences between mean shifts were 0.32 V off, where 0.25 was allowed and predicting no change gives 0.44. That supports a large change's direction, and not its size. The other quantities are unchecked. No measured shift was compared for Te. Measured with Ti alone, in other stacks: about +0.25 V for 1 nm of its oxide (Maeng et al., Applied Physics Letters 96, 082905, 2010).", "limits": "There is no silicon channel, gate metal or fixed charge, and the layer was put at the interface by hand. The potentials have no explicit long-range electrostatics. PET-MAD's energies favour large dipoles more than r²SCAN's do, so it probably exaggerates differences between layers. The slab's free faces can set its gap. The melt's height is fixed by an assumed volume for each oxide, which the added thickness mostly repeats.", "note": "This is one small glass. Its step scatters from glass to glass by 0.6 to 1.2 V, depending on the layer, so only the mean of many is a prediction. A state's shares are as the DFT code divides it among the atoms, and another division would give other shares.", "zero_of_the_shifts": "The blank only adds HfO₂ to HfO₂, which should shift nothing, yet its vacuum step lies 0.26 ± 0.05 V from that of the stack with no layer, for an unknown cause. So the zero of these shifts is unsure by about that much, and those from the blank were mostly more negative than the measured ones.", "threshold_shift_of_all_cells_V": {"mean": -0.373, "standard_error": 0.063, "cells": 126, "mean_from_the_stack_with_no_layer": -0.104}, "r2SCAN": {"vacuum_step_hafnia_less_silica_eV": -0.378, "slab_gap_eV": 2.421, "highest_filled_state_shares": {"O": 0.95, "Si": 0.0, "Hf": 0.05, "Ti": 0.0, "Te": 0.0}, "lowest_empty_state_shares": {"O": 0.34, "Si": 0.02, "Hf": 0.0, "Ti": 0.38, "Te": 0.27}, "threshold_shift_V": -0.538, "largest_force_left_eV_per_angstrom": 0.095, "dopants": {"Te": {"effective_coordination_number": 3.37, "oxygen_bond_angstrom": 1.952, "share_of_its_oxygens_on_Si": 0.5, "share_of_its_oxygens_on_Hf": 0.38}, "Ti": {"effective_coordination_number": 4.15, "oxygen_bond_angstrom": 1.851, "share_of_its_oxygens_on_Si": 0.35, "share_of_its_oxygens_on_Hf": 0.4}}, "Si_O_Si_bridges": 42, "oxygens_on_one_Si": 12, "O_O_bonds": 0}, "structure_from_the_learned_potentials": {"cell_angstrom": [10.5, 10.5, 30.0], "elements": "O O O O O O O O O O Si O O Si O Si O Si Si Si O O Si O Si Si O O O O O O O O O Si Si Si Si O O O O Si Si Si Si O O O O O O Si O Si Si Si O Si Si O O O Si O O O O O O O O O Hf O O Hf O O O O Hf Hf O Hf Hf O O O O O O O Hf Hf Hf O O O Hf O O O O Hf O O O O O Hf Hf O O O O Hf O O O Hf Hf O O Hf Hf O O O Hf O Hf O O Hf Hf O Hf O Hf O O O O O Ti Te O Ti Ti O O O O O O O Ti Ti Ti Te O O O O O O", "tags": "111111010110011001101100110001111110100000001100101011010100010101000000212212122222111121121111122112211112221212222211212122112222211111212211111111111111111111111111", "positions_angstrom": [[1.905, 4.884, 11.793], [2.138, 10.032, 16.108], [9.938, 10.095, 11.303], [1.574, 0.529, 10.155], [9.862, 4.704, 11.393], [2.51, 3.374, 15.621], [4.453, 9.65, 7.093], [9.702, 0.434, 13.818], [8.537, 1.467, 6.645], [8.579, 6.944, 11.082], [3.398, 4.432, 11.384], [7.376, 3.233, 5.332], [0.946, 4.693, 7.334], [1.326, 4.455, 15.08], [5.706, 10.397, 10.772], [6.876, 3.673, 9.255], [5.668, 2.308, 6.857], [7.034, 3.076, 15.62], [1.852, 2.096, 10.551], [7.638, 4.477, 6.373], [7.516, 4.69, 10.326], [6.942, 2.123, 9.801], [7.037, 1.801, 6.117], [3.736, 7.984, 9.152], [10.254, 9.745, 12.871], [0.082, 10.34, 9.844], [4.227, 7.091, 6.746], [0.634, 2.072, 6.925], [2.06, 8.692, 7.227], [9.536, 8.3, 13.187], [0.461, 3.96, 13.793], [3.891, 5.571, 10.334], [8.269, 2.534, 14.721], [2.142, 5.78, 14.606], [6.892, 2.361, 17.02], [10.15, 5.696, 7.357], [8.222, 7.61, 12.526], [1.544, 3.213, 7.663], [5.978, 0.838, 9.504], [6.539, 0.26, 5.74], [0.088, 8.867, 9.059], [5.784, 6.479, 8.722], [7.687, 3.846, 7.871], [4.573, 2.698, 7.983], [5.732, 9.148, 11.782], [4.686, 6.894, 9.865], [0.469, 8.68, 7.477], [9.09, 5.178, 6.232], [5.274, 7.704, 11.153], [5.279, 3.87, 8.897], [4.963, 9.646, 13.121], [10.352, 9.984, 6.701], [0.772, 2.482, 11.7], [8.802, 1.015, 15.02], [9.738, 0.863, 8.832], [0.59, 4.022, 12.193], [5.798, 6.813, 7.115], [8.931, 5.538, 10.365], [4.536, 1.378, 8.939], [9.944, 0.983, 7.231], [3.575, 8.362, 7.563], [7.246, 8.887, 12.297], [6.461, 5.6, 6.286], [1.327, 9.61, 13.208], [6.073, 9.755, 6.956], [7.236, 4.687, 15.498], [9.519, 5.755, 8.851], [6.605, 8.215, 6.804], [3.15, 3.108, 7.322], [6.627, 10.364, 8.372], [1.504, 2.949, 9.251], [10.481, 7.232, 6.96], [4.636, 1.295, 22.851], [1.24, 5.088, 18.91], [1.134, 8.016, 24.24], [1.131, 9.27, 22.657], [0.272, 10.21, 18.596], [6.383, 5.432, 23.14], [2.909, 2.919, 19.855], [1.136, 6.544, 22.853], [6.382, 4.057, 24.61], [8.13, 9.272, 22.658], [9.884, 5.433, 23.14], [4.636, 2.764, 24.242], [8.793, 8.471, 18.876], [1.12, 3.906, 20.585], [9.947, 1.761, 18.339], [9.921, 5.086, 21.018], [8.133, 6.547, 22.85], [5.143, 5.92, 14.775], [2.956, 10.364, 21.066], [1.137, 4.019, 22.66], [6.571, 8.187, 20.303], [6.274, 0.108, 20.966], [2.555, 6.929, 18.803], [1.211, 9.486, 20.455], [2.78, 3.683, 17.836], [2.886, 1.617, 24.668], [2.883, 4.058, 24.619], [4.984, 10.28, 18.607], [8.308, 4.075, 20.35], [9.879, 1.618, 24.668], [2.886, 6.868, 24.668], [4.676, 0.076, 15.847], [6.245, 2.832, 19.957], [6.112, 6.435, 19.402], [1.341, 7.596, 20.289], [6.383, 9.308, 24.616], [8.134, 1.3, 22.842], [4.634, 6.547, 22.849], [4.257, 7.431, 19.846], [9.881, 0.182, 23.141], [4.506, 3.907, 20.59], [6.382, 6.866, 24.667], [9.884, 6.868, 24.666], [4.64, 9.271, 22.655], [4.631, 4.02, 22.659], [2.883, 0.182, 23.14], [8.082, 5.694, 19.173], [10.034, 2.582, 20.334], [1.133, 1.295, 22.857], [4.665, 9.33, 20.441], [4.635, 8.016, 24.24], [9.869, 10.226, 21.056], [2.884, 9.309, 24.609], [8.134, 2.766, 24.236], [6.198, 1.425, 18.601], [6.352, 5.158, 21.008], [8.134, 4.024, 22.654], [6.388, 1.615, 24.665], [8.133, 8.017, 24.241], [9.882, 4.06, 24.612], [6.386, 0.18, 23.14], [2.914, 5.613, 17.065], [2.852, 5.125, 21.111], [9.86, 5.482, 17.825], [8.033, 9.639, 20.408], [9.064, 3.64, 18.31], [1.134, 2.768, 24.245], [8.013, 0.683, 18.995], [2.885, 5.43, 23.145], [9.879, 9.309, 24.613], [9.501, 0.991, 16.464], [4.498, 4.976, 18.951], [4.434, 4.519, 12.62], [3.678, 7.881, 17.077], [2.698, 9.869, 14.372], [9.949, 8.862, 17.448], [6.512, 8.247, 15.414], [3.513, 9.636, 17.331], [3.958, 2.071, 15.417], [4.157, 2.261, 17.309], [2.649, 9.224, 18.87], [7.495, 6.512, 13.51], [5.568, 2.922, 14.8], [1.183, 2.5, 17.969], [0.62, 7.37, 17.745], [0.274, 4.688, 16.267], [5.912, 9.741, 14.759], [3.484, 6.615, 15.509], [7.126, 6.609, 15.977], [6.115, 4.885, 13.543], [7.393, 0.201, 14.942], [6.173, 6.587, 17.421], [3.395, 8.175, 14.575], [3.279, 2.828, 10.988], [8.808, 6.77, 16.616], [3.172, 1.194, 14.091]]}, "structure_after_r2SCAN": {"cell_angstrom": [10.5, 10.5, 30.0], "elements": "O O O O O O O O O O Si O O Si O Si O Si Si Si O O Si O Si Si O O O O O O O O O Si Si Si Si O O O O Si Si Si Si O O O O O O Si O Si Si Si O Si Si O O O Si O O O O O O O O O Hf O O Hf O O O O Hf Hf O Hf Hf O O O O O O O Hf Hf Hf O O O Hf O O O O Hf O O O O O Hf Hf O O O O Hf O O O Hf Hf O O Hf Hf O O O Hf O Hf O O Hf Hf O Hf O Hf O O O O O Ti Te O Ti Ti O O O O O O O Ti Ti Ti Te O O O O O O", "tags": "111111010110011001101100110001111110100000001100101011010100010101000000212212122222111121121111122112211112221212222211212122112222211111212211111111111111111111111111", "positions_angstrom": [[1.877, 4.863, 11.741], [2.089, 9.979, 16.057], [9.929, 10.087, 11.285], [1.581, 0.52, 10.125], [9.839, 4.655, 11.353], [2.499, 3.381, 15.525], [4.453, 9.65, 7.093], [9.696, 0.4, 13.782], [8.537, 1.467, 6.645], [8.595, 6.934, 11.073], [3.384, 4.426, 11.378], [7.376, 3.233, 5.332], [0.946, 4.693, 7.334], [1.309, 4.47, 15.026], [5.713, 10.397, 10.767], [6.876, 3.673, 9.255], [5.668, 2.308, 6.857], [7.008, 3.034, 15.539], [1.86, 2.083, 10.544], [7.638, 4.477, 6.373], [7.499, 4.703, 10.312], [6.945, 2.123, 9.794], [7.037, 1.801, 6.117], [3.736, 7.984, 9.152], [10.251, 9.712, 12.844], [0.084, 10.338, 9.839], [4.227, 7.091, 6.746], [0.634, 2.072, 6.925], [2.06, 8.692, 7.227], [9.538, 8.272, 13.176], [0.43, 3.966, 13.755], [3.892, 5.566, 10.331], [8.233, 2.485, 14.632], [2.121, 5.796, 14.543], [6.869, 2.342, 16.949], [10.15, 5.696, 7.357], [8.221, 7.595, 12.513], [1.544, 3.213, 7.663], [5.978, 0.838, 9.504], [6.539, 0.26, 5.74], [0.088, 8.867, 9.059], [5.784, 6.479, 8.722], [7.687, 3.846, 7.871], [4.573, 2.698, 7.983], [5.748, 9.138, 11.765], [4.683, 6.89, 9.866], [0.469, 8.68, 7.477], [9.09, 5.178, 6.232], [5.29, 7.695, 11.14], [5.279, 3.87, 8.897], [4.958, 9.612, 13.091], [10.352, 9.984, 6.701], [0.773, 2.454, 11.685], [8.77, 0.978, 14.961], [9.738, 0.863, 8.832], [0.572, 3.998, 12.158], [5.798, 6.813, 7.115], [8.924, 5.53, 10.357], [4.536, 1.378, 8.939], [9.944, 0.983, 7.231], [3.575, 8.362, 7.563], [7.264, 8.88, 12.257], [6.461, 5.6, 6.286], [1.325, 9.568, 13.149], [6.073, 9.755, 6.956], [7.213, 4.643, 15.384], [9.519, 5.755, 8.851], [6.605, 8.215, 6.804], [3.15, 3.108, 7.322], [6.627, 10.364, 8.372], [1.504, 2.949, 9.251], [10.481, 7.232, 6.96], [4.614, 1.206, 22.786], [1.229, 5.045, 18.844], [1.112, 7.928, 24.176], [1.109, 9.181, 22.593], [0.254, 10.176, 18.528], [6.36, 5.343, 23.075], [2.87, 2.862, 19.77], [1.114, 6.456, 22.788], [6.36, 3.968, 24.546], [8.108, 9.183, 22.593], [9.861, 5.345, 23.076], [4.613, 2.676, 24.177], [8.802, 8.425, 18.787], [1.099, 3.859, 20.527], [9.922, 1.729, 18.272], [9.898, 5.028, 20.942], [8.111, 6.459, 22.786], [5.153, 5.908, 14.722], [2.942, 10.285, 20.997], [1.114, 3.93, 22.596], [6.558, 8.127, 20.21], [6.264, 0.039, 20.899], [2.534, 6.889, 18.745], [1.189, 9.415, 20.398], [2.734, 3.652, 17.759], [2.863, 1.528, 24.603], [2.861, 3.969, 24.554], [4.939, 10.237, 18.554], [8.287, 4.03, 20.283], [9.856, 1.53, 24.603], [2.863, 6.78, 24.604], [4.628, 0.059, 15.804], [6.198, 2.76, 19.868], [6.08, 6.37, 19.34], [1.31, 7.53, 20.224], [6.361, 9.22, 24.551], [8.112, 1.211, 22.777], [4.611, 6.458, 22.784], [4.24, 7.395, 19.772], [9.859, 0.094, 23.076], [4.472, 3.834, 20.519], [6.36, 6.777, 24.602], [9.861, 6.779, 24.602], [4.617, 9.182, 22.591], [4.608, 3.931, 22.595], [2.861, 0.094, 23.076], [8.054, 5.653, 19.117], [10.022, 2.528, 20.256], [1.11, 1.206, 22.793], [4.665, 9.275, 20.4], [4.613, 7.927, 24.175], [9.847, 10.157, 20.982], [2.862, 9.22, 24.544], [8.111, 2.678, 24.172], [6.178, 1.364, 18.519], [6.316, 5.085, 20.933], [8.111, 3.935, 22.59], [6.366, 1.526, 24.6], [8.11, 7.928, 24.177], [9.86, 3.971, 24.547], [6.364, 0.091, 23.075], [2.908, 5.585, 16.989], [2.829, 5.057, 21.042], [9.834, 5.47, 17.787], [8.023, 9.574, 20.329], [9.04, 3.61, 18.252], [1.111, 2.679, 24.18], [7.983, 0.623, 18.913], [2.862, 5.341, 23.08], [9.856, 9.221, 24.548], [9.46, 0.978, 16.406], [4.451, 4.929, 18.896], [4.385, 4.528, 12.635], [3.683, 7.846, 17.034], [2.675, 9.842, 14.344], [9.955, 8.844, 17.376], [6.458, 8.23, 15.437], [3.483, 9.595, 17.29], [3.924, 2.068, 15.346], [4.123, 2.236, 17.219], [2.584, 9.166, 18.791], [7.475, 6.516, 13.488], [5.547, 2.895, 14.714], [1.148, 2.462, 17.857], [0.606, 7.342, 17.663], [0.281, 4.685, 16.234], [5.87, 9.712, 14.744], [3.481, 6.593, 15.459], [7.082, 6.567, 15.917], [6.103, 4.867, 13.49], [7.372, 0.152, 14.897], [6.126, 6.46, 17.351], [3.413, 8.164, 14.537], [3.282, 2.816, 10.982], [8.766, 6.701, 16.551], [3.157, 1.148, 14.029]]}, "run_times": ["melt and quench of 2 cells with the learned potential PET-MAD, 64 runs (168 atoms): 2,744 to 5,994 s each on 4 vCPUs (AMD EPYC, Intel Xeon).", "r²SCAN relaxation, 128 runs (168 atoms): 97 to 1,153 s each on 16 vCPUs (AMD EPYC, Intel Xeon).", "HSE06 single point, 4 runs (168 atoms): 422 to 689 s each on 16 vCPUs (AMD EPYC, Intel Xeon)."]}